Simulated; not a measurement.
{"formula": "Ta2Rh3Ir3", "space_group": "Pmmm", "property": "optical response and colour of a metal", "method": {"name": "r²SCAN", "program": "dft", "known_error": "In our tests on 21 metals, its reflectance near 633 nm missed the measured one by 4 percentage points in the median, but by 19 to 28 in copper, TiN and AuAl₂, and in an earlier test by 38 in VN."}, "notes": ["The spectrum is that of independent particles, without local fields or spin–orbit coupling. The free electrons' damping isn't calculated, but taken as 0.1 eV. The transitions between bands are smeared by 0.1 eV, and their lifetimes, which would smooth peaks and dips, are left out.", "A reflectance is a flat surface's at normal incidence, and the colour is that of its mirror reflection in daylight. They and ε are means over polarisations. The film is free-standing and has that mean ε, and the sunlight is AM1.5G. The sphere is far smaller than the wavelength, and a value for a range is a mean over photon energy.", "The lowest plasmon is taken as the first energy at which ε₁ rises through zero with an ε₂ under 2, or under 5 if that zero is sharp."], "values": {"unscreened_plasma_energy_of_free_electrons_eV": 5.32, "least_unscreened_plasma_energy_over_polarisations_eV": 4.93, "polarisation_of_plasmon_and_onset": "along b", "lowest_plasmon_eV": null, "interband_onset_eV": null, "reflectance_percent": {"450 nm": 59, "550 nm": 61, "633 nm": 55, "650 nm": 54}, "permittivity_at_633_nm": {"ε1": 23, "ε2": 28}, "interband_ε2": {"0.5 eV": 11, "0.75 eV": 17, "1 eV": 34, "1.25 eV": 40, "1.5 eV": 24, "2 eV": 30, "3 eV": 37, "5 eV": 12}, "colour_CIELAB": {"L*": 82, "a*": -3, "b*": 0, "C*": 3}, "sunlight_absorbed_by_an_opaque_piece_percent": 41, "daylight_through_a_10_nm_film_percent": 10, "width_of_hyperbolic_range_eV": 0.0, "absorption_of_a_small_sphere_in_water_um2_per_um3": {"400 to 700 nm": 6.0, "700 to 1350 nm": 3.6}, "mean_interband_ε2_from_800_to_2500_nm": 27}, "structure": {"cell": {"a": 3.88, "b": 3.898, "c": 7.731}, "sites": [["Ta", "2q", 0, 0, 0.2493], ["Rh", "1e", 0, 0.5, 0], ["Rh", "2t", 0.5, 0.5, 0.2498], ["Ir", "1b", 0.5, 0, 0], ["Ir", "1d", 0.5, 0, 0.5], ["Ir", "1g", 0, 0.5, 0.5]], "relaxed_in": "r²SCAN", "starting_structure": "a calculated one from the Open Quantum Materials Database"}, "ground_state": {"method": "r²SCAN", "program": "dft", "energy_above_hull_meV_per_atom": 0, "magnetic_order": "none"}, "notes_on_the_results": {"notes": ["The free electrons' plasma energy is 5.32 eV (5.4 along a, 5.6 along b and 4.9 along c). The plasmon is given for light polarised along b, where the crystal conducts best. That polarisation's ε₁ first rises through zero at 0.72 eV, but with an ε₂ of 25 that is too damped to count as a plasmon. That polarisation has no plasmon up to 24 eV.", "Up to 8 eV, the mean ε₂ of the transitions between bands has local peaks of 42 at 1.2 eV and 41 at 2.3 eV. For light polarised along b, the ε₂ of the transitions between bands is already over 1 at 0.3 eV, the lowest energy that is looked at, so no onset is given.", "At 633 nm, depending on the polarisation, it reflects 55% along a, 51% along b and 58% along c, a contrast of 8 points by the unrounded values.", "Between 0.5 and 5 eV, a small sphere of it in water absorbs with its most prominent peak at 1.48 eV, where its cross-section for each volume is 5.3 μm² per μm³ and ε is 4.0 + 22i for the polarisation that absorbs most. By 5 eV that cross-section has risen further, to 36. The sphere's plasmon needs ε₁ near −3.5 and a small ε₂.", "From 2.97 eV to 3.28 eV, ε₁ is negative for one polarisation and positive for another, and that is the widest of several such stretches. But to count as hyperbolic it has to be larger in size than ε₂ in both, and no such range is 0.05 eV wide. Within that stretch it comes nearest at 3.20 eV, where ε is −0.90 + 35i along a, 3.0 + 38i along b and −2.5 + 35i along c."]}, "run_times": {"this_property": ["r²SCAN single point with independent-particle optics (8 atoms, 540 k-points, 270-point k-mesh for the optics, 142 bands, k·p interpolation between the k-points): 2.3 min on 4 vCPUs (AMD EPYC)."]}}